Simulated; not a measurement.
{"formula": "AuScS2", "space_group": "R3m", "property": "electric field gradients and quadrupole couplings", "method": {"name": "r²SCAN", "program": "dft", "known_error": "These runs use's own PAW data, which differ from the ground state's."}, "notes": ["The gradients are for atoms at rest. Vzz is the tensor's principal value of largest size. A coupling is the size of eQVzz/h, for the isotope's tabulated quadrupole moment Q (Stone, IAEA, INDC(NDS)-0833, 2021). A site's number counts its element's sites in the structure's order.", "Spin–orbit coupling is left out, which can move the gradients at and beside Au. In our tests it moved some heavy elements' by next to nothing, and Bi's in Bi₂Se₃ by over half."], "caution": "The crystal's structure or ground state is in some doubt; see the notes after the results.", "values": {"sites": {"Au": {"Vzz_1e21_V_per_m2": -22.4, "asymmetry": 0.0, "Vzz_axis": "along c (towards a neighbouring S)", "isotope": "197Au", "quadrupole_coupling_size_MHz": 296, "highest_NQR_line_MHz": 148}, "Sc": {"Vzz_1e21_V_per_m2": -0.106, "asymmetry": 0.0, "isotope": "45Sc", "quadrupole_coupling_size_MHz": 0.565, "highest_NQR_line_MHz": 0.121}, "S1": {"Vzz_1e21_V_per_m2": 1.4, "asymmetry": 0.0, "isotope": "33S", "quadrupole_coupling_size_MHz": 2.34, "highest_NQR_line_MHz": 1.17}, "S2": {"Vzz_1e21_V_per_m2": 8.43, "asymmetry": 0.0, "isotope": "33S", "quadrupole_coupling_size_MHz": 14.1, "highest_NQR_line_MHz": 7.07}}}, "structure": {"cell": {"a": 3.737, "c": 20.407}, "sites": [["Au", "3a", 0, 0, 0], ["Sc", "3a", 0, 0, 0.1524], ["S", "3a", 0, 0, 0.4129], ["S", "3a", 0, 0, 0.886]], "relaxed_in": "r²SCAN", "starting_structure": "a guess, made by putting other elements into another crystal's structure, and relaxing or resizing it with learned potentials"}, "ground_state": {"method": "r²SCAN", "program": "dft", "energy_above_hull_meV_per_atom": 162, "magnetic_order": "none"}, "notes_on_the_results": {"notes": ["By Löwdin's projections in the DFT code, Au's d orbitals hold 9.77 electrons, and dxy + dx²−y² − (dxz + dyz)/2 − dz² is +0.12, with z along the axis of Vzz. These counts move charge from anions to cations, so they compare only between sites with like neighbours, and to about 0.03 electron. A positive imbalance makes Vzz more positive, but uneven p orbitals, which aren't counted, often outweigh it.", "The gradient at Au is less sure than the known error says. Those of linear gold(I) were 11 to 38% too small, and those of square-planar gold(III) up to 1.9 mm/s off, most of all where the measured one is near zero.", "The remaining notes are on the crystal's structure and ground state.", "Learned potentials relaxed some other structures of this formula and put them higher, and DFT didn't calculate them, so one may still be lower.", "At its size, the gap in r²SCAN is typically 20 to 40% too narrow, by our tests, and can be under half the real one."]}, "run_times": {"this_property": ["r²SCAN single point with electric field gradients (4 atoms, 500 k-points): 9 s on 4 vCPUs (Intel Xeon).", "r²SCAN single point (4 atoms, 500 k-points): 6 s on 4 vCPUs (AMD EPYC).", "Together these used 60 vCPU-seconds."]}}